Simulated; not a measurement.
{"formula": "C18H14Br4N2O6", "space_group": "P-1", "property": "Bader charges", "method": {"name": "r²SCAN+rVV10, with Bader's analysis of the density", "program": "our DFT code", "known_error": "In our tests on over 100 crystals, our DFT code's and VASP's mean charges of an element differed by 0.01 e in the median, and by about 0.3 e at most, in perchlorates, where our DFT code's match a calculation with all the electrons."}, "notes": ["Sites are numbered by element in the order of the structure's list, and are given only where an element's atoms differ by 0.05 e or more.", "A Bader charge is not an oxidation state: in a salt it's usually smaller, and in an alloy it also counts how the atoms share the space.", "Our own script averages the atoms' charges, and gives any maximum of the density on a bond between two like atoms of a non-metal or metalloid to those atoms.", "The remaining notes are on the crystal's structure and ground state.", "In a crystal of molecules, the gap in r²SCAN+rVV10 was typically 35 to 45% narrower than by G₀W₀ in our tests."], "values": {"mean_charges_e": {"C": 0.31, "H": 0.34, "O": -1.26, "N": -1.38, "Br": -0.01}, "charges_of_unlike_sites_e": {"C1": -0.05, "C2": 0.0, "C3": 0.04, "C4": 0.03, "C5": -0.05, "C6": 1.81, "C7": -0.01, "C8": 0.52, "C9": 0.5, "H1": 0.12, "H2": 0.62, "H3": 0.16, "H4": 0.62, "H5": 0.15, "H6": 0.14, "H7": 0.57}, "mean_basin_volumes_Å3": {"C": 9.6, "H": 3.8, "O": 17.5, "N": 13.6, "Br": 32.4}}, "structure": {"cell": {"a": 6.375, "b": 9.093, "c": 9.663, "alpha": 65.5, "beta": 88.25, "gamma": 75.61}, "sites": [["C", "2i", 0.0772, 0.1373, 0.4786], ["C", "2i", 0.0835, 0.4834, 0.9497], ["C", "2i", 0.0914, 0.8962, 0.428], ["C", "2i", 0.1263, 0.3358, 0.9287], ["C", "2i", 0.1686, 0.034, 0.4072], ["C", "2i", 0.1914, 0.7853, 0.3486], ["C", "2i", 0.2041, 0.5987, 0.8724], ["C", "2i", 0.281, 0.3086, 0.8331], ["C", "2i", 0.3542, 0.566, 0.7764], ["H", "2i", 0.0405, 0.2409, 0.9846], ["H", "2i", 0.1121, 1.005, 0.8676], ["H", "2i", 0.1861, 0.7145, 0.8845], ["H", "2i", 0.2291, 0.883, 0.0271], ["H", "2i", 0.3215, 0.1957, 0.8144], ["H", "2i", 0.448, 0.652, 0.7106], ["H", "2i", 0.5035, 0.4013, 0.6819], ["O", "2i", 0.1204, 0.8323, 0.2134], ["O", "2i", 0.2446, 0.9161, 0.9185], ["O", "2i", 0.3386, 0.6571, 0.4245], ["N", "2i", 0.3889, 0.4237, 0.7588], ["Br", "2i", 0.1754, 0.3265, 0.4524], ["Br", "2i", 0.3988, 0.0738, 0.2801]], "relaxed_in": "r²SCAN+rVV10", "starting_structure": "a measured one from the Crystallography Open Database"}, "ground_state": {"method": "r²SCAN+rVV10", "program": "our DFT code", "energy_above_hull_meV_per_atom": 252, "magnetic_order": "none"}, "run_times": {"this_property": ["Our DFT code, r²SCAN+rVV10 single point with Bader charges (44 atoms, 80 k-points): 30 s on 16 vCPUs (AMD EPYC)."]}}